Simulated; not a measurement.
{"formula": "Sr2ZnBiP", "space_group": "P2_1/m", "property": "lattice thermal conductivity", "of": {"temperature_K": 300}, "method": {"name": "the phonons' Boltzmann equation with three-phonon, four-phonon and isotope scattering, and wave-like tunnelling between branches, on forces from r²SCAN+rVV10", "program": "The DFT code, phono3py 4.13 and FourPhonon 1.3, with our own scripts for the force constants", "known_error": "In our test of r²SCAN near 300 K on 44 crystals that are bonded in three dimensions, it lay typically 13% above single crystals' measured values and 50% above polycrystals', and one in ten was off by a factor of 2."}, "notes": ["The crystal is taken as perfectly ordered, and any mixing of its elements on one kind of site, as in a solid solution, would usually lower the conductivity, and greatly if their masses differ widely.", "The conductivity is a mean over directions, for the perfect lattice as it is at 0 K, whether or not that survives to this temperature.", "The force constants were fitted to the forces in 142 randomly displaced supercells, with Born charges found by perturbation theory with r²SCAN.", "The strongest bonds set the cubic forces' share, which says little of a loosely held atom.", "The carriers' medians are weighted by the heat that each mode carries, and that of the free path needn't be the product of the other two. These medians follow whichever modes still carry the heat, so more scattering can raise them.", "The carriers' speed along a direction is only its part that way, and the figures that name no direction are of the mean.", "Branches are counted from the lowest at each wavevector.", "The phonons' mesh has 945 wavevectors, and a listed mode's share of the heat is that of all its equivalent wavevectors together. The modes nearest Γ also stand for the longer waves that the mesh misses, so their shares, and those of the lowest frequencies, depend on the mesh.", "Tunnelling between branches is in the conductivity, and is left out of the shares of the heat and of the medians.", "An element's sites are numbered in the order in which the structure lists them.", "Wavevectors q are in the reciprocal axes of the conventional cell.", "The vibrations are calculated without spin–orbit coupling, which can shift them with such heavy atoms.", "The remaining notes are on the crystal's structure and ground state.", "Without spin–orbit coupling, the gap in r²SCAN+rVV10 of a compound of Pb, Bi or Po can be far wider than the real one, as it is in PbTe and Bi₂Te₃.", "With spin–orbit coupling a gap in r²SCAN+rVV10 is usually too narrow, so it needn't be nearer the real one than the gap without."], "structure": {"cell": {"a": 7.585, "b": 4.484, "c": 9.378, "beta": 106.74}, "sites": [["Sr", "2e", 0.1946, 0.25, 0.3932], ["Sr", "2e", 0.2259, 0.25, 0.9733], ["Zn", "2e", 0.5191, 0.25, 0.74], ["Bi", "2e", 0.6938, 0.25, 0.3014], ["P", "2e", 0.8286, 0.25, 0.8235]], "relaxed_in": "r²SCAN+rVV10", "starting_structure": "a calculated one from the Alexandria database"}, "values": {"conductivity_W_per_m_K": 1.8, "conductivity_by_axis_W_per_m_K": {"a": 1.3, "b": 3.0, "c": 1.1}, "principal_conductivities_W_per_m_K": [1.1, 1.4, 3.0], "isotopically_pure_conductivity_W_per_m_K": 1.8, "conductivity_in_100_nm_grains_W_per_m_K": 1.3, "conductivity_by_axis_within_one_100_nm_grain_W_per_m_K": {"a": 0.88, "b": 2.1, "c": 0.78}, "frequency_below_which_heat_is_carried_in_100_nm_grains_cm-1": {"50%": 42, "90%": 110}, "percent_of_heat_by_the_lowest_three_branches_in_100_nm_grains": 56, "lattice_thermal_diffusivity_mm2_per_s": 1.4, "isochoric_heat_capacity_MJ_per_m3_K": 1.3, "heat_carriers": {"median_free_path_nm": 29, "median_speed_km_per_s": 1.7, "median_lifetime_ps": 15, "percent_of_heat_capacity_that_carries_half_the_heat": 1.0}, "heat_carriers_along_the_best_direction": {"median_speed_km_per_s": 1.5, "median_lifetime_ps": 13, "percent_of_heat_capacity_that_carries_half_the_heat": 0.84}, "heat_carriers_along_the_worst_direction": {"median_speed_km_per_s": 1.1, "median_lifetime_ps": 18, "percent_of_heat_capacity_that_carries_half_the_heat": 0.43}, "frequency_below_which_heat_is_carried_cm-1": {"50%": 32, "90%": 94}, "percent_of_heat_by_frequency_cm-1": {"0 to 20": 23, "20 to 40": 37, "40 to 60": 15, "60 to 80": 9, "80 to 100": 7, "100 to 120": 2, "120 to 140": 1, "140 to 160": 1, "over 160": 5}, "percent_of_heat_by_branch": {"1": 23, "2": 22, "3": 24, "4": 3, "5": 3, "6": 2, "7 to 30": 23}, "modes_that_carry_the_most_heat": [{"branch": 3, "at": "q = (0, 1/15, 0)", "equivalent_wavevectors": 2, "frequency_cm-1": 21, "speed_km_per_s": 4.0, "lifetime_ps": 100, "percent_of_heat": 5.0}, {"branch": 3, "at": "q = (1/9, 1/15, 0)", "equivalent_wavevectors": 4, "frequency_cm-1": 26, "speed_km_per_s": 3.6, "lifetime_ps": 52, "percent_of_heat": 3.4}, {"branch": 2, "at": "q = (0, 1/15, 1/7)", "equivalent_wavevectors": 4, "frequency_cm-1": 15, "speed_km_per_s": 2.0, "lifetime_ps": 120, "percent_of_heat": 2.6}, {"branch": 1, "at": "q = (0, 1/15, 0)", "equivalent_wavevectors": 2, "frequency_cm-1": 11, "speed_km_per_s": 2.1, "lifetime_ps": 180, "percent_of_heat": 2.5}, {"branch": 2, "at": "q = (1/9, 0, 0)", "equivalent_wavevectors": 2, "frequency_cm-1": 11, "speed_km_per_s": 2.0, "lifetime_ps": 190, "percent_of_heat": 2.3}, {"branch": 3, "at": "q = (0, 0, 1/7)", "equivalent_wavevectors": 2, "frequency_cm-1": 17, "speed_km_per_s": 3.1, "lifetime_ps": 73, "percent_of_heat": 2.2}, {"branch": 3, "at": "q = (1/9, 0, −1/7)", "equivalent_wavevectors": 2, "frequency_cm-1": 18, "speed_km_per_s": 2.8, "lifetime_ps": 59, "percent_of_heat": 1.4}, {"branch": 1, "at": "q = (1/9, 0, 0)", "equivalent_wavevectors": 2, "frequency_cm-1": 8, "speed_km_per_s": 1.5, "lifetime_ps": 200, "percent_of_heat": 1.3}], "heat_capacity_weighted_anharmonic_linewidth_percent_of_frequency": 1.6, "cubic_forces_at_classical_thermal_displacements_percent_of_harmonic": 21, "four_phonon_percent_of_heat_carrying_phonons_scattering": 10, "tunnelling_percent_of_conductivity": 4}, "ground_state": {"method": "r²SCAN+rVV10", "program": "dft", "energy_above_hull_meV_per_atom": 3, "magnetic_order": "none"}, "notes_on_the_results": {"notes": ["The direction of the lowest principal value lies 17° from c.", "The conductivity would be 14% higher without four-phonon scattering, and 1% lower in the relaxation-time approximation.", "Our own correction for the longest sound waves, which phono3py's mesh samples poorly, gives 12% of the conductivity.", "The grains' walls are taken to scatter every phonon. The conductivity in grains includes 0.08 W/(m K) of tunnelling, which was calculated again with the walls' scattering added to the modes' widths. The values by axis within one grain include tunnelling.", "Tunnelling isn't calculated again for the mean values without four-phonon scattering and with one isotope of each element, but is held at 0.08 W/(m K).", "By the fitted force constants, the lowest optical mode at Γ is 42 cm⁻¹, moving the atoms mostly along c, with 69% of its kinetic energy on Bi and 23% on Sr (12% on Sr2 and 11% on Sr1); and the lowest mode of the waves that double the cell, at q = (0, 0, 1/2), is 24 cm⁻¹, moving the atoms mostly along a, with 48% of its kinetic energy on Bi, 27% on Sr (22% on Sr2) and 18% on Zn. Under 40 cm⁻¹ the fit can be off by tens of cm⁻¹, and can hide a weak instability. A mode can be low because its atoms are heavy, so these shares needn't show which atom is held most loosely.", "A separate calculation of its harmonic spectrum, by frozen waves, found no imaginary mode at its own wavevectors."]}, "run_times": {"this_property": ["Drawing of randomly displaced supercells: 2 s on 4 vCPUs (AMD EPYC).", "r²SCAN+rVV10 single point, 146 runs: from 7 s (30 atoms, 8 k-points) to 30 s (50 atoms, 2×2×2 k-mesh) on 16 vCPUs (AMD EPYC), summing to 32 min.", "r²SCAN DFPT permittivity and Born charges with their ground state (10 atoms, 120 k-points, further k-points of its own for the field's response): 2.2 min on 16 vCPUs (AMD EPYC).", "phono3py and FourPhonon, phonon Boltzmann transport with three-phonon scattering and randomly sampled four-phonon processes, after a fit of force constants to given forces (10 atoms, 945 three-phonon q-points): 4.3 min on 16 vCPUs (AMD EPYC).", "Together these used 10 vCPU-hours."]}}